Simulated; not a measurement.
{"formula": "C4H20MnN4Te2", "space_group": "C2/c", "property": "pair of antisites", "of": {"defect": "Mn and Te on each other's sites", "charge": 0}, "method": {"name": "r²SCAN+rVV10 supercell, relaxed in a fixed cell", "program": "dft", "known_error": "It wasn't checked against measurement; in our tests larger cells changed it by up to 0.52 eV, and may change it by more where the two atoms aren't neighbours or leave their sites."}, "notes": ["Only the neutral defect was calculated, though in a crystal with a gap a charged one may cost less.", "The values leave out spin–orbit coupling.", "The remaining notes are on the crystal's structure and ground state.", "Without a U, the gap in r²SCAN+rVV10 of a compound with moments on an open d shell can be several times too narrow.", "r²SCAN+rVV10 can choose the wrong magnetic order, or give one to a crystal that really has none."], "values": {"energy_to_exchange_two_nearby_atoms_eV": null}, "structure": {"cell": {"a": 17.486, "b": 6.2, "c": 11.919, "beta": 109.7}, "sites": [["N", "8f", 0.0644, 0.2031, 0.4008], ["N", "8f", 0.106, 0.2377, 0.0497], ["H", "8f", 0.0333, 0.3439, 0.3727], ["H", "8f", 0.0585, 0.1161, 0.3253], ["H", "8f", 0.0802, 0.3783, 0.0643], ["H", "8f", 0.1159, 0.259, 0.9706], ["H", "8f", 0.1639, 0.2978, 0.5506], ["H", "8f", 0.1714, 0.3805, 0.4118], ["H", "8f", 0.1733, 0.2064, 0.2316], ["H", "8f", 0.1859, 0.1055, 0.4559], ["H", "8f", 0.2133, 0.0625, 0.1366], ["H", "8f", 0.2265, 0.3455, 0.1504], ["Mn", "4a", 0, 0, 0], ["C", "8f", 0.1512, 0.2509, 0.4577], ["C", "8f", 0.1843, 0.2131, 0.1469], ["Te", "8f", 0.0692, 0.2737, 0.7178]], "relaxed_in": "r²SCAN+rVV10", "starting_structure": "a calculated one from the Materials Project"}, "ground_state": {"method": "r²SCAN+rVV10", "program": "dft", "energy_above_hull_meV_per_atom": 59, "magnetic_order": "antiferromagnetic"}, "notes_on_the_results": {"notes": ["Its energy isn't settled. Of the 47 atoms over 5.0 Å away, it moves 7 by more than the 0.5 Å that is allowed. The largest such move is H's 0.83 Å, so the supercell may be too small for it, or the crystal unstable. In a supercell of 124 atoms that repeats every 9.3 Å, the calculation gave 7.14 eV for the exchange of Mn–Te (4.29 Å). A lone swap's energy in this crystal may be very different, so nothing here counts as a value. A learned potential (PET-OMat) gave DFT its first guess. Mn–Te (2.99 Å) doesn't count, since on relaxing one of the two atoms goes back to its own site. But the exchange of Mn–Te (2.99 Å) then leaves another defect, with an atom of Te 2.8 Å from the nearest Te site. That takes only about 2.9 eV, on the relaxation's k-points and with no further check, so the crystal may disorder more easily than its swap suggests."]}, "run_times": {"this_property": ["The learned potential PET-OMat, relaxations of a supercell with an antisite pair, 2 runs (124 atoms, 1 defect position): 2.3 to 11 min each on 16 vCPUs.", "r²SCAN+rVV10 relaxation in a fixed cell, 4 runs (124 atoms, 8 k-points, spin-polarised): from 87 s (10 steps) to 5.9 min (33 steps) on 16 vCPUs (AMD EPYC), summing to 12 min.", "r²SCAN+rVV10 single point, 7 runs (spin-polarised): from 16 s (62 atoms, 16 k-points) to 69 s (124 atoms, 18 k-points) on 16 vCPUs, summing to 4.6 min.", "Together these used 7.9 vCPU-hours.", "Its runs, timed or not, include those on the perfect crystal."]}}